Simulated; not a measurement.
{"material": "amorphous Sn₅₆Zn₄₄ oxide", "family": "amorphous oxide semiconductors", "design": {"base": "Zn", "second": "Sn", "second_percent": 56, "third": null, "third_percent": 0, "fourth": null, "fourth_percent": 0}, "nominal_atomic_percent": {"O": 60.94, "Sn": 21.88, "Zn": 17.19}, "method": "One cell of this glass, which learned potentials quenched from the melt and DFT then relaxed. One cell's values scatter about the glass's. Springs kept the hot anions from pairing. So fast a quench leaves more disorder than a real glass has, and the composition may really crystallise or unmix. VASP then calculated the cells in r²SCAN+rVV10 at one k-point, without spin. A cell counts as relaxed if no force is over 0.15 eV/Å. A learned potential proposes how the ions follow a strain or a field, and directions in which it slides are pinned. That can leave one cell's modulus a fifth too high. The moduli are Voigt's averages, an upper bound. Neighbours are counted within 1.32 times the cation's usual distance to its three nearest anions, and their means are over the cations. The mean bond length averages each kind of bond's median. The formation energy is from the elements' crystals and molecules, whose runs had their own cutoff and k-meshes, with no correction. The electrons' responses are plain r²SCAN's. The spectrum is of independent electrons on a finer mesh, with the empty bands raised by HSE06's shift. Tauc's line is fitted where α is 30,000 to 200,000 per cm, and no gap is given where it ends well below the cells' lowest transitions. The index is at 633 nm, from ε∞ in a finite field, with that spectrum's dispersion.", "check_against_measurements": {"summary": "Against measurements on dense films and bulk glasses of oxides and oxynitrides, this method's mean error, and its root-mean-square error in a change, were: density 1% low and 5% (45 cases); Young's modulus 18% low and 21% (29 cases); index 1% high and 3% (34 cases); dielectric constant κ 3% low and 37% (76 cases); Tauc gap 13% low and 23% (31 cases, and 1 with no value). Over amorphous materials of all sorts, they were 1% high and 2% for 50 bond lengths, and 1% high and 13% for 53 coordination numbers. No formation energy or thermal conductivity was compared.", "properties": {"density": {"bar": "met", "least_change_taken_as_resolved": "12%"}, "Young's modulus": {"bar": "missed, with an error in a change of 21% (23% among films), against a bar of 11% and 64% for predicting no change", "least_change_taken_as_resolved": "26%"}, "refractive index": {"bar": "missed, with an error in a change of 4.1% among films, against a bar of 3.5% and 19% for predicting no change", "least_change_taken_as_resolved": "7%"}, "dielectric constant κ": {"bar": "missed, with an error in a change of 37% (45% among films), against a bar of 15% and 90% for predicting no change", "least_change_taken_as_resolved": "57%"}, "mean bond length": {"bar": "missed, with an error in a change of 2.7% among films, against a bar of 2% and 22% for predicting no change", "least_change_taken_as_resolved": "4%"}, "mean coordination number": {"bar": "missed, with an error in a change of 13% (15% among films), against a bar of 10% and 69% for predicting no change", "least_change_taken_as_resolved": "17%"}}}, "atoms_in_the_cell": {"O": 61, "Sn": 22, "Zn": 17}, "density_g_per_cm3": 6.293, "youngs_modulus_gpa": 129.958, "mean_coordination": 5.308, "mean_bond_length_angstrom": 2.046, "formation_energy_ev_per_atom": -1.699, "bulk_modulus_gpa": 120.118, "shear_modulus_gpa": 49.239, "failures": [], "structure_from_the_learned_potential": {"cubic_cell_side_angstrom": 10.746, "positions_angstrom": {"O": [[3.438, 2.697, 5.337], [4.517, 4.712, 7.997], [3.083, 1.247, 7.536], [10.358, 6.831, 6.667], [9.605, 9.506, 6.986], [5.369, 2.195, 9.119], [0.535, 4.256, 3.914], [10.565, 4.675, 9.317], [8.583, 4.725, 4.608], [3.526, 7.142, 10.594], [6.441, 4.38, 2.941], [1.81, 3.609, 7.612], [7.293, 0.19, 3.425], [1.187, 9.775, 10.078], [8.877, 2.285, 3.722], [0.769, 7.148, 4.205], [9.065, 4.572, 1.531], [0.474, 7.193, 10.039], [6.29, 8.261, 0.296], [1.419, 6.297, 1.552], [3.396, 9.474, 0.921], [2.439, 5.234, 5.356], [1.189, 1.451, 5.06], [4.878, 1.98, 2.843], [10.437, 9.904, 4.137], [8.138, 7.279, 8.44], [5.137, 5.367, 5.074], [6.711, 10.178, 8.483], [0.728, 3.753, 1.105], [5.312, 7.136, 8.045], [8.746, 9.383, 1.959], [5.179, 9.588, 3.112], [7.445, 4.742, 9.724], [5.389, 5.391, 0.583], [4.912, 10.713, 5.932], [3.482, 7.183, 2.985], [10.233, 3.398, 6.509], [7.247, 6.41, 6.192], [6.514, 7.222, 2.775], [2.236, 6.858, 7.56], [3.949, 9.716, 8.693], [1.835, 9.835, 6.52], [8.216, 1.128, 6.382], [9.563, 7.099, 1.302], [2.898, 10.402, 3.819], [5.836, 0.144, 0.945], [6.938, 9.056, 6.021], [7.286, 2.573, 0.993], [7.303, 3.906, 7.283], [6.441, 2.578, 4.823], [8.936, 9.93, 9.887], [10.559, 1.217, 1.971], [3.293, 4.269, 2.783], [3.138, 3.879, 10.236], [0.71, 9.118, 1.802], [4.066, 8.014, 5.904], [1.523, 1.737, 9.605], [8.79, 7.399, 4.393], [8.932, 2.055, 9.047], [2.491, 1.319, 1.629], [0.097, 0.822, 7.738]], "Sn": [[7.099, 4.557, 0.945], [2.115, 5.803, 3.375], [10.206, 3.159, 2.497], [8.571, 7.913, 6.486], [1.436, 3.404, 5.619], [0.063, 2.804, 8.519], [6.773, 9.219, 2.026], [1.927, 10.625, 8.456], [4.096, 0.213, 2.076], [8.813, 0.207, 8.168], [4.708, 3.639, 4.097], [8.284, 3.068, 5.747], [5.268, 9.129, 7.193], [3.551, 2.918, 8.576], [10.609, 5.536, 0.446], [7.035, 5.997, 4.243], [6.853, 5.734, 8.065], [3.086, 0.662, 5.571], [1.942, 8.1, 0.546], [10.091, 8.149, 3.007], [3.866, 6.132, 6.65], [6.901, 2.067, 2.85]], "Zn": [[10.14, 5.775, 5.041], [2.656, 3.232, 1.208], [0.014, 10.73, 5.886], [1.312, 7.915, 6.178], [9.208, 0.251, 3.071], [4.085, 5.497, 9.888], [1.162, 0.066, 3.051], [4.837, 6.757, 1.728], [7.499, 8.631, 9.629], [4.582, 8.743, 10.252], [5.745, 0.491, 9.827], [0.586, 6.184, 8.298], [3.936, 8.617, 4.13], [7.181, 2.906, 8.988], [0.997, 0.745, 0.442], [9.959, 8.679, 0.077], [6.79, 0.173, 5.34]]}}, "structure_relaxed_by_dft": {"cubic_cell_side_angstrom": 10.743, "positions_angstrom": {"O": [[3.439, 2.691, 5.342], [4.524, 4.725, 7.977], [3.08, 1.247, 7.533], [10.347, 6.826, 6.663], [9.616, 9.503, 6.998], [5.367, 2.175, 9.068], [0.532, 4.254, 3.91], [10.561, 4.682, 9.317], [8.565, 4.731, 4.619], [3.485, 7.126, 10.532], [6.44, 4.371, 2.95], [1.817, 3.607, 7.605], [7.288, 0.204, 3.399], [1.228, 9.764, 10.07], [8.877, 2.297, 3.716], [0.77, 7.146, 4.211], [9.061, 4.546, 1.517], [0.453, 7.199, 10.051], [6.314, 8.229, 0.293], [1.425, 6.296, 1.552], [3.423, 9.414, 0.953], [2.439, 5.23, 5.355], [1.186, 1.456, 5.048], [4.875, 1.967, 2.849], [10.43, 9.908, 4.131], [8.146, 7.273, 8.439], [5.128, 5.364, 5.074], [6.754, 10.185, 8.458], [0.743, 3.758, 1.104], [5.317, 7.158, 8.074], [8.741, 9.371, 1.953], [5.189, 9.584, 3.123], [7.431, 4.756, 9.729], [5.368, 5.384, 0.608], [4.918, 10.715, 5.93], [3.475, 7.172, 3.003], [10.236, 3.418, 6.506], [7.214, 6.43, 6.199], [6.517, 7.22, 2.78], [2.224, 6.874, 7.55], [4.047, 9.795, 8.735], [1.847, 9.836, 6.524], [8.251, 1.126, 6.362], [9.55, 7.064, 1.348], [2.9, 10.396, 3.82], [5.805, 0.125, 0.898], [6.959, 9.07, 6.005], [7.254, 2.578, 0.976], [7.312, 3.909, 7.295], [6.437, 2.567, 4.839], [8.967, 9.931, 9.884], [10.558, 1.21, 1.962], [3.28, 4.248, 2.797], [3.168, 3.84, 10.228], [0.697, 9.108, 1.797], [4.096, 8.019, 5.91], [1.498, 1.741, 9.61], [8.781, 7.404, 4.404], [8.932, 2.063, 9.049], [2.494, 1.295, 1.615], [0.097, 0.839, 7.723]], "Sn": [[7.095, 4.568, 0.949], [2.106, 5.792, 3.374], [10.214, 3.153, 2.487], [8.575, 7.914, 6.487], [1.438, 3.405, 5.617], [0.06, 2.818, 8.518], [6.766, 9.222, 2.01], [1.902, 10.648, 8.448], [4.101, 0.198, 2.072], [8.806, 0.214, 8.171], [4.707, 3.632, 4.101], [8.281, 3.071, 5.755], [5.302, 9.132, 7.187], [3.569, 2.933, 8.538], [10.608, 5.535, 0.453], [7.022, 6.002, 4.255], [6.848, 5.738, 8.064], [3.085, 0.656, 5.571], [1.941, 8.096, 0.546], [10.085, 8.145, 3.025], [3.855, 6.148, 6.646], [6.9, 2.088, 2.848]], "Zn": [[10.141, 5.755, 5.049], [2.669, 3.213, 1.206], [10.725, 0.005, 5.872], [1.288, 7.928, 6.168], [9.2, 0.257, 3.052], [4.083, 5.48, 9.897], [1.168, 0.071, 3.047], [4.833, 6.752, 1.759], [7.512, 8.643, 9.621], [4.598, 8.674, 10.241], [5.597, 0.421, 9.743], [0.566, 6.211, 8.302], [3.926, 8.617, 4.134], [7.172, 2.895, 9.015], [0.988, 0.733, 0.438], [9.936, 8.679, 0.128], [6.791, 0.202, 5.327]]}}, "run_times": ["melt and quench on the learned potential PET-MAD-S 1.6 (with VASP's single points, to correct its pressure), 5 runs (100 atoms): 2,386 to 5,688 s each on 16 vCPUs (AMD EPYC, Intel Xeon).", "r²SCAN+rVV10 relaxation in VASP, 6 runs (100 to 102 atoms): 792 to 1,995 s each on 16 vCPUs (AMD EPYC, Intel Xeon).", "r²SCAN response to a field in VASP, 4 runs (100 to 102 atoms): 1,778 to 4,113 s each on 16 vCPUs (AMD EPYC, Intel Xeon).", "r²SCAN+rVV10 force constants in VASP, 4 runs (100 to 102 atoms): 1,303 to 2,174 s each on 16 vCPUs (AMD EPYC, Intel Xeon).", "r²SCAN+rVV10 elastic constants in VASP, 6 runs (100 to 102 atoms): 2,358 to 4,470 s each on 16 vCPUs (AMD EPYC, Intel Xeon).", "HSE06 levels in VASP, 4 runs (100 to 102 atoms): 219 to 351 s each on 16 vCPUs (AMD EPYC, Intel Xeon).", "r²SCAN optical spectrum in VASP, 4 runs (100 to 102 atoms): 1,439 to 2,135 s each on 16 vCPUs (AMD EPYC, Intel Xeon).", "melt and quench on the learned potential PET-MAD-S 1.6 (102 atoms): 6,243 s on 4 vCPUs (Intel Xeon)."]}